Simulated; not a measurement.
{"formula": "Ca6IrAg5", "space_group": "Cmmm", "property": "Bader charges", "method": {"name": "r²SCAN, with Bader's analysis of the density", "program": "our DFT code", "known_error": "In our tests on over 100 crystals, our DFT code's and VASP's mean charges of an element differed by 0.01 e in the median, and by about 0.3 e at most, in perchlorates, where our DFT code's match a calculation with all the electrons."}, "notes": ["A Bader charge is not an oxidation state: in a salt it's usually smaller, and in an alloy it also counts how the atoms share the space.", "Our own script averages the atoms' charges, and gives any maximum of the density on a bond between two like atoms of a non-metal or metalloid to those atoms.", "Electrons between the atoms, as in an electride, count as an atom's unless the density has a maximum there.", "The values leave out spin–orbit coupling."], "values": {"mean_charges_e": {"Ca": 1.33, "Ir": -2.13, "Ag": -1.16}, "mean_basin_volumes_Å3": {"Ca": 14.5, "Ir": 36.6, "Ag": 32.7}}, "structure": {"cell": {"a": 5.11, "b": 15.352, "c": 7.315}, "sites": [["Ca", "4k", 0, 0, 0.2314], ["Ca", "8n", 0, 0.3426, 0.2407], ["Ir", "2b", 0.5, 0, 0], ["Ag", "2c", 0.5, 0, 0.5], ["Ag", "4i", 0, 0.1742, 0], ["Ag", "4j", 0, 0.1704, 0.5]], "relaxed_in": "r²SCAN", "starting_structure": "a calculated one from the Alexandria database"}, "ground_state": {"method": "r²SCAN", "program": "our DFT code", "energy_above_hull_meV_per_atom": 47, "magnetic_order": "none"}, "run_times": {"this_property": ["Our DFT code, r²SCAN single point with Bader charges (12 atoms, 320 k-points): 14 s on 16 vCPUs (AMD EPYC)."]}}